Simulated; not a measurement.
{"formula": "Ti3Ta2Nb2", "space_group": "C2/m", "property": "electric field gradients and quadrupole couplings", "method": {"name": "r²SCAN", "program": "dft", "known_error": "In our tests on 74 crystals, 83 quadrupole couplings of various elements lay typically 10% from the measured ones, and within 25% four times in five, though small ones can be far off."}, "notes": ["The gradients are for atoms at rest. Vzz is the tensor's principal value of largest size. A coupling is the size of eQVzz/h, for the isotope's tabulated quadrupole moment Q (Stone, IAEA, INDC(NDS)-0833, 2021). A site's number counts its element's sites in the structure's order.", "Spin–orbit coupling is left out, which can move the gradients at and beside Ta. In our tests it moved some heavy elements' by next to nothing, and Bi's in Bi₂Se₃ by over half."], "caution": "Some of these results are doubtful; see the notes after them.", "values": {"sites": {"Ti1": {"Vzz_1e21_V_per_m2": -1.75, "asymmetry": 0.21, "isotope": "49Ti", "quadrupole_coupling_size_MHz": 10.4, "highest_NQR_line_MHz": 2.22}, "Ti2": {"Vzz_1e21_V_per_m2": -0.96, "asymmetry": 0.07, "isotope": "49Ti", "quadrupole_coupling_size_MHz": 5.76, "highest_NQR_line_MHz": 1.23}, "Ta": {"Vzz_1e21_V_per_m2": 6.72, "asymmetry": 0.24, "isotope": "181Ta", "quadrupole_coupling_size_MHz": 515, "highest_NQR_line_MHz": 110}, "Nb": {"Vzz_1e21_V_per_m2": -1.58, "asymmetry": 0.59, "Vzz_axis": "along b", "isotope": "93Nb", "quadrupole_coupling_size_MHz": 12.2, "highest_NQR_line_MHz": 1.97}}}, "structure": {"cell": {"a": 10.455, "b": 3.284, "c": 7.267, "beta": 98.08}, "sites": [["Ti", "2a", 0, 0, 0], ["Ti", "4i", 0.4263, 0, 0.2975], ["Ta", "4i", 0.1464, 0, 0.4142], ["Nb", "4i", 0.2842, 0, 0.8638]], "relaxed_in": "r²SCAN", "starting_structure": "a calculated one from the Alexandria database"}, "ground_state": {"method": "r²SCAN", "program": "dft", "energy_above_hull_meV_per_atom": 60, "magnetic_order": "none"}, "notes_on_the_results": {"notes": ["By Löwdin's projections, Nb's d orbitals hold 4.59 electrons, and dxy + dx²−y² − (dxz + dyz)/2 − dz² is +0.01, with z along the axis of Vzz. These counts move charge from anions to cations, so they compare only between sites with like neighbours, and to about 0.03 electron. A positive imbalance makes Vzz more positive, but uneven p orbitals, which aren't counted, often outweigh it.", "At Ti1, Ti2 and Ta, a coarser mesh of k-points may change the gradient by up to a quarter, or by 0.04 × 10²¹ V/m² where it is small."]}, "run_times": {"this_property": ["r²SCAN single point with electric field gradients, 2 runs (7 atoms): 15 s (1,620 k-points) and 30 s (3,240 k-points) on 16 vCPUs (AMD EPYC).", "r²SCAN single point (7 atoms, 750 k-points): 10 s on 16 vCPUs (AMD EPYC).", "Together these used 15 vCPU-minutes."]}}